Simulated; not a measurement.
{"material": "amorphous SiO₂/largely crystalline HfO₂ with an oxide layer of 50% Dy and 50% Gd", "family": "dipole layers between amorphous silica and largely crystalline hafnia", "design": {"dopant": "Dy", "codopant": "Gd", "share": 50}, "added_cations_1e14_per_cm2": {"Dy": 3.63, "Gd": 3.63}, "method": "Learned potentials made this structure. NEP89 quenched the two films, and PET-MAD relaxed them, and then, with every mass set to 25 u, melted the middle of the stack at 5000 K, held it at 3200 K for 4.5 ps, cooled it to 1400 K in 9 ps and then to 100 K, and relaxed it. r²SCAN in VASP at 420 eV (PAW, Γ point, dipole correction) then relaxed it for up to 12 steps, towards 0.12 eV/Å. Atoms tagged 0 stayed where the potentials put them, and those tagged 2 moved as one body. A threshold shift is the vacuum step of a blank, which is the same stack with a layer of HfO₂, less this stack's. The learned potential is poor for open 4f shells, so it melted Y in place of Dy, and only the DFT relaxation tells the two apart. There Dy is trivalent, with its 4f electrons held in the core, so their levels are left out of the gap. The learned potential is poor for open 4f shells, so it melted Y in place of Gd, and only the DFT relaxation tells the two apart. There Gd is trivalent, with its 4f electrons held in the core, so their levels are left out of the gap. Our DFT code has no PAW file of Eu, Gd or Yb with 4f in the core, so VASP calculated these cells. The undoped ones are our DFT code's.", "check_against_measurements": "This method missed its check: for six elements, differences between mean shifts were 0.32 V off, where 0.25 was allowed and predicting no change gives 0.44. That supports a large change's direction, and not its size. The other quantities are unchecked. Measured with Dy alone, in other stacks: about −0.25 V from a 1 nm cap, of which an unknown share reached the interface (Van Elshocht et al., Journal of Vacuum Science and Technology B 27, 209, 2009). Measured with Gd alone, in other stacks: about −0.35 V from a cap of unknown dose, though +0.11 V without the gate's silicon overlayer (Caraveo-Frescas et al., Applied Physics Letters, 2012).", "limits": "There is no silicon channel, gate metal or fixed charge, and the layer was put at the interface by hand. The potentials have no explicit long-range electrostatics. PET-MAD's energies favour large dipoles more than r²SCAN's do, so it probably exaggerates differences between layers. The slab's free faces can set its gap. The melt's height is fixed by an assumed volume for each oxide, which the added thickness mostly repeats.", "note": "This is one small glass. Its step scatters from glass to glass by 0.6 to 1.2 V, depending on the layer, so only the mean of many is a prediction. A state's shares are of its weight inside VASP's PAW spheres, and another division would give other shares.", "caution": "Some of these results are doubtful; see the notes after them.", "zero_of_the_shifts": "The blank only adds HfO₂ to HfO₂, which should shift nothing, yet its vacuum step lies 0.26 ± 0.05 V from that of the stack with no layer, for an unknown cause. So the zero of these shifts is unsure by about that much, and those from the blank were mostly more negative than the measured ones.", "threshold_shift_of_all_cells_V": {"mean": -0.397, "standard_error": 0.07, "cells": 128, "mean_from_the_stack_with_no_layer": -0.133}, "r2SCAN": {"vacuum_step_hafnia_less_silica_eV": -1.736, "slab_gap_eV": 3.953, "highest_filled_state_shares": {"Si": 0.0, "O": 0.85, "Hf": 0.02, "Gd": 0.09, "Dy": 0.04}, "lowest_empty_state_shares": {"Si": 0.0, "O": 0.14, "Hf": 0.85, "Gd": 0.01, "Dy": 0.0}, "threshold_shift_V": 0.344, "largest_force_left_eV_per_angstrom": 0.125, "dopants": {"Dy": {"effective_coordination_number": 4.98, "oxygen_bond_angstrom": 2.248, "share_of_its_oxygens_on_Si": 0.45, "share_of_its_oxygens_on_Hf": 0.55}, "Gd": {"effective_coordination_number": 5.74, "oxygen_bond_angstrom": 2.317, "share_of_its_oxygens_on_Si": 0.0, "share_of_its_oxygens_on_Hf": 0.95}}, "Si_O_Si_bridges": 45, "oxygens_on_one_Si": 6, "O_O_bonds": 0}, "structure_from_the_learned_potentials": {"cell_angstrom": [10.5, 10.5, 29.0], "elements": "Si O O O O O O O O O Si Si O Si O O O O O Si O O Si Si Si O O Si O O O O O Si Si Si Si O O O Si O Si O O Si O Si O O O O O O O Si Si O O Si O Si Si O O Si O O O O O Si Hf Hf O Hf Hf O O O Hf O Hf O O O O O O O O O O O Hf Hf O O O O O O O O O O O Hf O O O Hf O Hf Hf O Hf O O Hf O Hf Hf O O Hf O O Hf O O Hf Hf O Hf O O O Hf O Hf O O Hf O O O O O Gd O O Dy Gd O O O Gd Dy Dy Dy O O Gd", "tags": "01001000000011111010000110011010001111010101011010101011001001100001111011121212221222222221112211222112122112121211121212221112211121211112122111111111111111111111", "positions_angstrom": [[1.001, 0.464, 6.145], [0.769, 9.195, 9.941], [0.733, 9.462, 5.518], [10.414, 1.648, 5.804], [3.886, 8.655, 14.17], [9.079, 9.995, 8.482], [3.467, 5.588, 7.357], [7.79, 6.24, 5.157], [2.524, 7.428, 5.532], [0.857, 7.606, 7.47], [3.625, 1.691, 6.609], [9.263, 5.832, 5.74], [8.504, 1.403, 12.236], [3.026, 9.862, 13.478], [3.425, 3.052, 11.918], [7.422, 3.893, 12.117], [7.618, 6.499, 12.036], [1.061, 4.887, 7.707], [0.647, 1.711, 12.437], [0.24, 6.236, 8.1], [2.949, 3.075, 7.096], [9.174, 3.035, 7.837], [0.988, 7.881, 5.868], [8.104, 5.136, 11.329], [3.218, 4.539, 11.184], [4.939, 6.402, 5.209], [7.831, 2.153, 5.779], [9.975, 0.939, 11.745], [0.237, 6.323, 9.686], [4.55, 7.909, 7.289], [4.526, 1.525, 10.143], [6.599, 3.22, 7.837], [0.977, 0.293, 7.751], [2.572, 4.368, 7.97], [7.353, 2.356, 11.623], [0.057, 10.381, 9.039], [0.414, 5.912, 11.238], [7.331, 9.1, 10.337], [10.41, 6.859, 5.147], [5.555, 8.463, 12.102], [3.802, 6.824, 6.324], [7.634, 2.315, 10.02], [9.294, 2.764, 6.213], [8.002, 4.792, 9.692], [5.089, 1.95, 5.941], [5.792, 8.507, 10.56], [3.013, 4.272, 9.55], [7.906, 3.385, 8.814], [2.102, 9.167, 12.302], [3.947, 0.714, 7.842], [3.777, 0.568, 12.657], [9.305, 6.053, 7.364], [10.256, 1.042, 10.132], [6.349, 5.993, 7.319], [1.76, 5.161, 11.612], [4.389, 1.739, 11.738], [7.565, 9.588, 8.813], [6.233, 4.165, 5.382], [0.228, 7.39, 11.967], [6.339, 5.727, 5.712], [6.504, 0.295, 8.587], [4.936, 0.391, 9.067], [0.73, 8.902, 11.543], [2.498, 0.951, 5.697], [7.126, 8.416, 7.794], [6.422, 2.822, 6.25], [9.533, 4.225, 5.488], [9.698, 4.987, 11.7], [5.705, 7.162, 9.622], [4.304, 5.503, 11.842], [4.695, 9.482, 9.819], [5.906, 7.376, 8.024], [3.312, 1.725, 17.092], [1.443, 0.195, 19.164], [7.043, 1.649, 19.489], [8.756, 7.098, 23.424], [5.672, 7.681, 19.754], [1.752, 8.352, 21.84], [3.761, 6.985, 19.581], [1.755, 0.377, 22.034], [3.504, 9.764, 22.323], [5.254, 8.352, 21.842], [9.854, 4.571, 15.47], [0.008, 5.948, 23.847], [3.504, 3.141, 23.795], [8.755, 5.625, 22.038], [0.005, 8.388, 23.796], [5.253, 3.101, 21.838], [7.0, 3.14, 23.794], [7.004, 8.39, 23.799], [3.506, 0.701, 23.848], [10.295, 5.289, 17.226], [2.86, 1.661, 19.254], [0.048, 9.567, 20.267], [3.505, 4.513, 22.323], [0.005, 9.762, 22.326], [1.182, 0.833, 17.24], [1.175, 4.385, 14.709], [0.005, 3.139, 23.792], [7.004, 0.7, 23.853], [1.755, 3.102, 21.838], [6.851, 9.395, 20.007], [3.421, 4.276, 20.25], [3.505, 5.95, 23.85], [5.71, 8.038, 17.742], [8.754, 8.352, 21.842], [5.256, 0.376, 22.034], [9.689, 0.56, 16.408], [6.189, 4.84, 17.814], [5.254, 5.627, 22.035], [3.025, 9.569, 20.167], [7.004, 9.763, 22.328], [4.263, 10.436, 17.155], [1.756, 7.097, 23.422], [8.918, 5.518, 18.905], [10.034, 2.34, 15.431], [8.739, 2.553, 19.872], [8.754, 0.376, 22.039], [8.336, 6.957, 17.49], [5.255, 1.848, 23.422], [5.278, 2.328, 17.596], [8.754, 1.848, 23.423], [5.254, 7.098, 23.424], [7.003, 5.951, 23.848], [0.149, 1.783, 19.653], [6.578, 6.476, 16.477], [1.989, 6.995, 16.266], [0.005, 0.7, 23.849], [1.756, 1.849, 23.421], [7.657, 4.576, 15.596], [10.274, 7.08, 19.357], [2.017, 7.822, 19.816], [7.003, 4.513, 22.323], [7.695, 1.245, 16.589], [0.006, 4.513, 22.322], [8.963, 9.836, 18.056], [7.378, 4.263, 20.205], [9.704, 9.415, 15.359], [8.843, 8.568, 19.602], [1.757, 5.627, 22.032], [7.08, 3.203, 16.881], [3.501, 8.391, 23.793], [8.754, 3.102, 21.84], [1.733, 3.367, 19.601], [2.226, 0.076, 14.688], [4.661, 6.281, 15.655], [9.987, 9.798, 12.152], [3.35, 2.771, 15.453], [8.655, 3.508, 18.078], [5.367, 3.455, 19.553], [2.392, 3.694, 17.766], [1.615, 8.824, 18.146], [5.212, 6.843, 13.332], [2.789, 4.982, 16.03], [6.948, 7.425, 14.752], [9.714, 6.478, 14.795], [7.478, 6.862, 19.848], [10.446, 7.605, 16.65], [3.581, 8.436, 16.344], [8.705, 7.858, 13.53], [1.541, 2.22, 14.233], [5.937, 1.864, 12.203], [10.37, 4.373, 20.099], [6.383, 0.117, 17.996]]}, "structure_after_r2SCAN": {"cell_angstrom": [10.5, 10.5, 29.0], "elements": "Si O O O O O O O O O Si Si O Si O O O O O Si O O Si Si Si O O Si O O O O O Si Si Si Si O O O Si O Si O O Si O Si O O O O O O O Si Si O O Si O Si Si O O Si O O O O O Si Hf Hf O Hf Hf O O O Hf O Hf O O O O O O O O O O O Hf Hf O O O O O O O O O O O Hf O O O Hf O Hf Hf O Hf O O Hf O Hf Hf O O Hf O O Hf O O Hf Hf O Hf O O O Hf O Hf O O Hf O O O O O Gd O O Dy Gd O O O Gd Dy Dy Dy O O Gd", "tags": "01001000000011111010000110011010001111010101011010101011001001100001111011121212221222222221112211222112122112121211121212221112211121211112122111111111111111111111", "positions_angstrom": [[1.001, 0.464, 6.145], [0.858, 9.27, 9.94], [0.733, 9.462, 5.518], [10.414, 1.648, 5.804], [3.928, 8.559, 14.172], [9.079, 9.995, 8.482], [3.467, 5.588, 7.357], [7.79, 6.24, 5.157], [2.524, 7.428, 5.532], [0.857, 7.606, 7.47], [3.625, 1.691, 6.609], [9.263, 5.832, 5.74], [8.514, 1.408, 12.231], [3.156, 9.821, 13.517], [3.375, 2.987, 11.913], [7.505, 3.908, 12.138], [7.582, 6.51, 11.934], [1.061, 4.887, 7.707], [0.694, 1.615, 12.266], [0.24, 6.236, 8.1], [2.949, 3.075, 7.096], [9.174, 3.035, 7.837], [0.988, 7.881, 5.868], [8.139, 5.145, 11.296], [3.244, 4.486, 11.141], [4.939, 6.402, 5.209], [7.831, 2.153, 5.779], [9.944, 0.913, 11.661], [0.241, 6.341, 9.681], [4.55, 7.909, 7.289], [4.578, 1.54, 10.14], [6.599, 3.22, 7.837], [0.977, 0.293, 7.751], [2.572, 4.368, 7.97], [7.374, 2.381, 11.63], [0.057, 10.392, 9.021], [0.47, 5.932, 11.218], [7.3, 9.111, 10.341], [10.41, 6.859, 5.147], [5.453, 8.451, 12.07], [3.802, 6.824, 6.324], [7.606, 2.331, 10.028], [9.294, 2.764, 6.213], [8.034, 4.79, 9.679], [5.089, 1.95, 5.941], [5.757, 8.518, 10.543], [3.026, 4.211, 9.531], [7.906, 3.385, 8.814], [2.084, 9.25, 12.407], [3.947, 0.714, 7.842], [3.852, 0.525, 12.624], [9.305, 6.053, 7.364], [10.168, 1.073, 10.052], [6.349, 5.993, 7.319], [1.814, 5.162, 11.568], [4.431, 1.722, 11.729], [7.565, 9.588, 8.813], [6.233, 4.165, 5.382], [0.349, 7.416, 11.929], [6.339, 5.727, 5.712], [6.504, 0.295, 8.587], [4.941, 0.398, 9.053], [0.793, 8.953, 11.534], [2.498, 0.951, 5.697], [7.126, 8.416, 7.794], [6.422, 2.822, 6.25], [9.533, 4.225, 5.488], [9.733, 5.044, 11.703], [5.688, 7.167, 9.617], [4.406, 5.372, 11.761], [4.671, 9.495, 9.799], [5.906, 7.376, 8.024], [3.374, 1.311, 16.583], [1.596, -0.11, 18.846], [7.168, 1.291, 19.126], [8.88, 6.719, 22.984], [5.817, 7.341, 19.395], [1.877, 7.973, 21.4], [3.884, 6.714, 19.017], [1.88, -0.002, 21.594], [3.629, 9.385, 21.883], [5.379, 7.973, 21.402], [10.056, 4.345, 15.159], [0.132, 5.569, 23.407], [3.629, 2.762, 23.355], [8.88, 5.246, 21.598], [0.13, 8.009, 23.356], [5.378, 2.722, 21.398], [7.125, 2.761, 23.354], [7.129, 8.011, 23.359], [3.631, 0.322, 23.408], [10.35, 5.016, 16.942], [3.027, 1.333, 18.84], [0.176, 9.21, 19.839], [3.63, 4.134, 21.883], [0.13, 9.384, 21.886], [1.246, 0.568, 16.969], [1.418, 4.257, 14.47], [0.13, 2.76, 23.352], [7.128, 0.322, 23.413], [1.88, 2.724, 21.398], [7.017, 9.036, 19.629], [3.523, 3.947, 19.818], [3.63, 5.571, 23.41], [5.938, 7.763, 17.411], [8.879, 7.973, 21.402], [5.381, -0.002, 21.594], [9.88, 0.371, 16.048], [6.341, 4.559, 17.414], [5.378, 5.248, 21.595], [3.171, 9.22, 19.788], [7.129, 9.384, 21.888], [4.403, 10.12, 16.868], [1.881, 6.718, 22.982], [9.08, 5.172, 18.607], [10.257, 2.184, 15.111], [8.859, 2.195, 19.447], [8.878, -0.003, 21.599], [8.545, 6.828, 17.306], [5.38, 1.469, 22.982], [5.462, 2.0, 17.119], [8.879, 1.469, 22.983], [5.379, 6.719, 22.984], [7.128, 5.572, 23.408], [0.292, 1.46, 19.324], [6.844, 6.238, 16.197], [2.221, 6.608, 16.198], [0.13, 0.321, 23.409], [1.881, 1.47, 22.981], [7.873, 4.416, 15.276], [10.478, 6.754, 19.026], [2.116, 7.488, 19.384], [7.128, 4.135, 21.883], [7.897, 1.016, 16.146], [0.13, 4.134, 21.882], [9.086, 9.603, 17.674], [7.519, 3.894, 19.793], [9.922, 9.207, 15.019], [8.952, 8.224, 19.137], [1.882, 5.248, 21.592], [7.212, 2.936, 16.426], [3.626, 8.012, 23.353], [8.879, 2.723, 21.4], [1.865, 3.001, 19.172], [2.49, 0.189, 14.738], [4.942, 6.1, 15.383], [9.961, 9.777, 12.055], [3.68, 2.561, 15.092], [8.746, 3.179, 17.689], [5.473, 3.08, 19.092], [2.457, 3.287, 17.332], [1.787, 8.588, 17.769], [5.437, 6.707, 13.171], [3.149, 4.684, 15.776], [7.154, 7.333, 14.582], [9.922, 6.286, 14.542], [7.574, 6.485, 19.505], [10.688, 7.351, 16.395], [3.839, 8.048, 16.315], [8.912, 7.797, 13.444], [1.84, 2.227, 13.849], [5.95, 1.935, 12.233], [10.489, 4.023, 19.694], [6.571, -0.178, 17.556]]}, "notes_on_the_results": {"known_limit": "Where our DFT code holds a lanthanide's 4f shell in the core, it uses pslibrary's PAW files with an added f projector. That projector was set by agreement with VASP, so a repeat in VASP isn't wholly independent. "}, "run_times": ["melt and quench of 2 cells with the learned potential PET-MAD, 64 runs (164 atoms): 2,118 to 5,476 s each on 4 vCPUs (AMD EPYC, Intel Xeon).", "r²SCAN relaxation in VASP, 128 runs (164 atoms): 1,031 to 5,583 s each on 16 vCPUs (AMD EPYC, Intel Xeon).", "HSE06 single point in VASP, 4 runs (164 atoms): 1,487 to 2,239 s each on 16 vCPUs (AMD EPYC)."]}